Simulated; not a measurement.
{"formula": "Sm2(CN2)3", "space_group": "C2/m", "property": "effective masses", "method": {"name": "r²SCAN without spin–orbit coupling or phonons, as the bare bands' conductivity masses, averaged over each edge's carriers at 300 K", "program": "Our DFT code and BoltzTraP2 26.3.1", "known_error": "We have no test with 4f electrons in the core, and in our tests against HSE06 with spin–orbit coupling, r²SCAN's mean masses were 8% off for the electrons of 12 semiconductors and 13% off for the holes of nine, which were mostly too light."}, "notes": ["A carrier's mass is the harmonic mean over directions.", "The distance to the next band is the least at one k-point, among the states within 0.1 eV of the edge.", "Real 4f levels, which are left out, can lie within the gap, and then take the place of a band edge.", "Coordinates of k are in the reciprocal axes of the conventional cell.", "The remaining notes are on the crystal's structure and ground state.", "Sm is calculated as trivalent, with its 4f electrons held in the core, so their moment and levels are left out. Its PAW file is pslibrary's, regenerated with an added f projector that was set by agreement with VASP.", "Sm's empty 4f level may really lie below the conduction band, and narrow the gap.", "The gap in r²SCAN is usually too narrow, unless a real 4f level lies inside it."], "caution": "The crystal's structure or ground state is in some doubt; see the notes after the results.", "structure": {"cell": {"a": 14.609, "b": 3.891, "c": 5.284, "beta": 96.07}, "sites": [["Sm", "4i", 0.1345, 0, 0.5722], ["C", "2a", 0, 0, 0], ["C", "4i", 0.3281, 0, 0.9048], ["N", "4i", 0.0114, 0, 0.2327], ["N", "4i", 0.3104, 0, 0.67], ["N", "4i", 0.3426, 0, 0.1345]], "relaxed_in": "r²SCAN", "starting_structure": "a calculated one from the Materials Project"}, "values": {"electron_mass_mₑ": 0.81, "electron_masses_by_direction_mₑ": {"normal to the ab plane": 0.32, "along b": 2.7, "along a": 4.8}, "electron_density_of_states_mass_mₑ": 2.4, "effective_density_of_conduction_states_at_300_K_per_cm3": 9.1e+19, "conduction_bottom_at": "near k = (1, 0.39, 0)", "distance_to_the_next_conduction_band_eV": 1.13, "hole_mass_mₑ": 2.0, "hole_masses_by_direction_mₑ": {"at 3° from the normal to the ab plane": 0.81, "along b": 4.3, "at 3° from a": 18}, "hole_density_of_states_mass_mₑ": 3.7, "effective_density_of_valence_states_at_300_K_per_cm3": 1.8e+20, "valence_top_at": "zone-boundary point k = (1, 0, 0)", "distance_to_the_next_valence_band_eV": 0.39}, "ground_state": {"method": "r²SCAN", "program": "our DFT code", "energy_above_hull_meV_per_atom": 0, "magnetic_order_without_4f_moments": "none"}, "notes_on_the_results": {"notes": ["The remaining notes are on the crystal's structure and ground state.", "Learned potentials relaxed some other structures of this formula and put them higher, and DFT didn't calculate them, so one may still be lower."]}, "run_times": {"this_property": ["Our DFT code, r²SCAN single point with band energies, 2 runs (11 atoms, 72 k-points): 8 s (bands at 1 k-point) and 14 s (bands at 104 k-points) on 4 vCPUs (AMD EPYC).", "Our DFT code, r²SCAN single point with band energies, 4 runs (11 atoms, 72 k-points): from 8 s (bands at 263 k-points) to 10 s (bands at 287 k-points) on 16 vCPUs (AMD EPYC), summing to 35 s.", "BoltzTraP2, band interpolation and Boltzmann transport (11 atoms, 3 bands, 614 irreducible k-points): 6 s on 4 vCPUs (Intel Xeon).", "Together these used 11 vCPU-minutes."]}}